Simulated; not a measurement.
{"formula": "Cs2TlCd2F7", "space_group": "I4/mmm", "property": "relaxed structure and formation energy", "method": {"name": "r²SCAN", "program": "our DFT code", "known_error": "On oxides and halides in our tests, it missed measured formation enthalpies by 0.07 eV per atom and volumes by 1% on average. Its competing phases and elements may have used any of our builds. Put on one zero, their energies agreed within 0.13 meV per atom in nine of ten, but about one magnetic run in fifty ended in another state."}, "notes": ["A learned potential took the relaxation's first steps, and DFT finished it. No distortion of lower symmetry was looked for, except any that an order of spins or orbitals brings, so the crystal may be unstable against one.", "The values with spin–orbit coupling rest on a further run, with no atom moved. All the others leave it out. In our tests on six compounds, our DFT code and VASP differed by 0.01 eV per atom on average in the coupling's effect on the formation energy.", "The hull is built from a list of measured and predicted phases of these elements, in the same method. Most of those were relaxed by a learned potential and then loosely by DFT, which in a few left the potential's cell as it was.", "Without spin–orbit coupling, which lowers free atoms of Tl, Pb, Bi and Po, the cohesive energy is too high.", "A label such as F1 counts that element's sites, in the structure's order.", "The formation energy is relative to bcc Cs, hcp Tl, hcp Cd and F₂ molecules.", "Our list of phases has no other structure of this formula, so none was compared.", "Without spin–orbit coupling, the gap in r²SCAN of a halide of Tl or Pb is typically about 10% too narrow."], "structure": {"cell": {"a": 4.451, "c": 23.469}, "sites": [["Cs", "4e", 0, 0, 0.1845], ["Tl", "2a", 0, 0, 0], ["Cd", "4e", 0, 0, 0.4062], ["F", "2b", 0, 0, 0.5], ["F", "4e", 0, 0, 0.3119], ["F", "8g", 0, 0.5, 0.0914]], "relaxed_in": "r²SCAN", "before_relaxation": {"source": "a calculated one from the Alexandria database", "space_group": "I4/mmm", "cell": {"a": 4.54, "c": 23.799}, "sites": [["Cs", "4e", 0, 0, 0.1847], ["Tl", "2a", 0, 0, 0], ["Cd", "4e", 0, 0, 0.4057], ["F", "2b", 0, 0, 0.5], ["F", "4e", 0, 0, 0.3112], ["F", "8g", 0, 0.5, 0.0923]]}}, "values": {"formation_energy_eV_per_atom": -2.562, "energy_above_hull_meV_per_atom": 26, "cohesive_energy_eV_per_atom": 3.54, "band_gap_eV": 4.77, "gap_is_direct": false, "least_direct_gap_eV": 5.14, "density_g_per_cm3": 5.91, "volume_Å3_per_atom": 19.37, "magnetic_order": "none", "formation_energy_with_spin_orbit_eV_per_atom": -2.544, "band_gap_with_spin_orbit_eV": 4.67, "least_direct_gap_with_spin_orbit_eV": 4.88, "dimensions_of_bonding": 3, "is_polar": false, "nearest_neighbours_Å": {"Cd–F": 2.2, "Cs–F": 2.99, "Tl–F": 3.09}, "neighbours": {"Cs": "9 F (1 at 2.99, 4 at 3.12 and 4 at 3.15 Å)", "Tl": "12 F (8 at 3.09 and 4 at 3.15 Å) [TlF₁₂ cuboctahedron]", "Cd": "6 F (1 at 2.20, 1 at 2.21 and 4 at 2.23 Å) [CdF₆ octahedron]", "F1": "2 Cd at 2.20 Å (180° apart) and 4 Tl at 3.15 Å", "F2": "1 Cd at 2.21 Å and 5 Cs (1 at 2.99 and 4 at 3.15 Å)", "F3": "2 Cd at 2.23 Å (177° apart), 2 Tl at 3.09 Å and 2 Cs at 3.12 Å"}, "shortest_distances_of_other_pairs_Å": {"Cs–Cd": 3.8, "Tl–Cd": 3.84}, "lowest_mixture_of_other_formulas": [{"formula": "CsCdF3", "space_group": "Pm-3m", "share_of_atoms": 0.833, "formation_energy_eV_per_atom": -2.729, "structure_is_from": "the Materials Project"}, {"formula": "TlF", "space_group": "Pbcm", "share_of_atoms": 0.167, "formation_energy_eV_per_atom": -1.882, "structure_is_from": "the Materials Project"}], "energy_above_that_mixture_meV_per_atom": 26}, "notes_on_the_results": {"notes": ["Through its 12 F, Tl shares faces with 4 Tl and 8 Cd, and corners with 4 Tl. Through its 6 F, Cd shares faces with 4 Tl, and corners with 5 Cd (Cd–F–Cd 177 to 180°). That count leaves out Cs.", "No moments survive from a start with parallel spins.", "The band gap is indirect, from the zone-boundary point k = (0.5, 0.5, 0.5) to the zone-boundary point k = (0, 0, 1). The least direct gap lies at the zone-boundary point k = (0.5, 0, 0.5). Here k is in the reciprocal axes of the conventional cell."]}, "run_times": {"relaxation_and_ground_state": ["The learned potential PET-MAD, first guess at the structure, which DFT may not use (12 atoms): 12 s on 4 vCPUs (Intel Xeon).", "Our DFT code, r²SCAN single point, 3 runs (12 atoms): from 10 s (25 k-points) to 24 s (243 k-points) on 4 vCPUs (Intel Xeon), summing to 51 s.", "Our DFT code, r²SCAN relaxation (12 atoms, 49 k-points, 4 steps): 13 s on 4 vCPUs (Intel Xeon).", "Our DFT code, r²SCAN single point with band energies, 6 runs (12 atoms, 49 k-points): from 8 s (bands at 5 k-points) to 29 s (bands at 51 k-points) on 4 vCPUs (Intel Xeon), summing to 1.9 min.", "Our DFT code, r²SCAN+SOC single point with band energies (12 atoms, 25 k-points, bands at 10 k-points): 7 s on 16 vCPUs (Intel Xeon).", "Together these used 15 vCPU-minutes."]}}